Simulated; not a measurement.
{"formula": "AgHgPuO5", "space_group": "C2/c", "property": "Bader charges", "method": {"name": "r²SCAN, with Bader's analysis of the density", "program": "our DFT code", "known_error": "In our tests on over 100 crystals, our DFT code's and VASP's mean charges of an element differed by 0.01 e in the median, and by about 0.3 e at most, in perchlorates, where our DFT code's match a calculation with all the electrons."}, "notes": ["Sites are numbered by element in the order of the structure's list, and are given only where an element's atoms differ by 0.05 e or more.", "A Bader charge is not an oxidation state: in a salt it's usually smaller, and in an alloy it also counts how the atoms share the space.", "Our own script averages the atoms' charges, and gives any maximum of the density on a bond between two like atoms of a non-metal or metalloid to those atoms.", "The values leave out spin–orbit coupling.", "The remaining notes are on the crystal's structure and ground state.", "A partly filled 5f shell has several states in r²SCAN, and a calculation can end in one that is up to 0.1 eV per atom above the lowest, with another gap and another ranking of the magnetic orders.", "r²SCAN puts the filled 5f levels of plutonium too high and the empty ones too low, so the real gap may be much wider than r²SCAN's, as it was by 1.5 to 2 eV in our tests of three dioxides.", "With spin–orbit coupling a gap in r²SCAN is usually too narrow, so it needn't be nearer the real one than the gap without.", "r²SCAN can choose the wrong magnetic order, or give one to a crystal that really has none."], "caution": "The crystal's structure or ground state is in some doubt; see the notes after the results.", "structure": {"cell": {"a": 7.241, "b": 10.729, "c": 7.386, "beta": 111.59}, "sites": [["Ag", "4e", 0, -0.0039, 0.25], ["Hg", "4e", 0, 0.4357, 0.25], ["Pu", "4c", 0.25, 0.25, 0], ["O", "4e", 0, 0.7099, 0.25], ["O", "8f", 0.0924, 0.1666, 0.0983], ["O", "8f", 0.1928, 0.4276, 0.113]], "relaxed_in": "r²SCAN", "starting_structure": "a calculated one from the Alexandria database"}, "values": {"mean_charges_e": {"Ag": 0.79, "Hg": 1.06, "Pu": 2.76, "O": -0.92}, "charges_of_unlike_sites_e": {"O1": -0.97, "O2": -0.84, "O3": -0.98}, "mean_basin_volumes_Å3": {"Ag": 19.4, "Hg": 24.7, "Pu": 13.3, "O": 14.5}}, "ground_state": {"method": "r²SCAN", "program": "our DFT code", "energy_above_hull_meV_per_atom": 62, "magnetic_order": "antiferromagnetic"}, "notes_on_the_results": {"notes": ["The basins leave out 3% of the cell, where the density is under 0.001 electrons per bohr³.", "The remaining notes are on the crystal's structure and ground state.", "The ground state's moments on plutonium are the spins alone, without the orbital moments that spin–orbit coupling brings. The real moments on plutonium, and their order, may be quite different, or they may vanish.", "The ground state's band edges weren't searched for again with spin–orbit coupling, so its gap with that may be too wide."]}, "run_times": {"this_property": ["Our DFT code, r²SCAN single point with Bader charges (32 atoms, 80 k-points, spin-polarised): 71 s on 16 vCPUs (Intel Xeon)."]}}